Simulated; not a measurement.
{"property": "binding of a point defect to a dislocation", "host": "AlAs", "host_structure": "zinc-blende", "dislocation": "90° Shockley partial", "burgers_vector": "1/6⟨112⟩, 2.32 Å long", "line": "⟨110⟩", "glide_plane": "{111}", "core": "Al core", "form": "glide set, with the double-period reconstruction", "defect": "Al in place of As", "series": ["Substitutes for As, and its vacancy, at the 90° Shockley partial (Al core; double period) in AlAs, by defect", "Al in place of As at the dislocations of AlAs, by dislocation"], "definition": "The defect's energy in the perfect crystal less that at its best place found at the core, each over the same cell without it, so that a positive value means attraction. The defect is defined by the atoms added and removed, and may take any shape. The main value has the Fermi level at the middle of each method's own gap, and on each side the charge that HSE06 makes stable there, among those found. The cores' own bands keep their filling.", "cell": "A periodic cell of 576 atoms, 16.1 Å long along the line, has two straight dislocations of opposite sign, joined by a ribbon of intrinsic stacking fault. Each lies 20 Å from the nearest other, and the cell was strained to cancel its mean stress, except along the line. The two cores are chemically unlike, and can carry opposite charges, which shifts each one's electrostatic potential. One dislocation takes the defect.", "method": "Plane-wave PAW DFT in our DFT code, at 0 K, with no vibrations or spin–orbit coupling. Every run has a cutoff of 330 eV (the middle of its fade, and below the program's default for many elements), with our DFT code's larger frozen core for As, and Gaussian smearing of 0.01 eV. r²SCAN relaxed the structures, at its own lattice. The values in HSE06 and a dielectric-dependent r²SCAN hybrid (12.1% exact exchange, which is 1/ε∞ in r²SCAN) are single points on those. Each supercell's energy follows our DFT code's search for lower electronic states, magnetic ones included. The reference is a perfect supercell of 576 atoms with the same length along the line. Forces are under 0.02 eV/Å, at the k-point (¼, ¼, ¼). Charged cells have Kumagai and Oba's correction, with r²SCAN's static permittivity (a mean of 10.3), and the two cells are aligned by the potential at the atoms farthest from the cores. A charge counts only where our own test finds its carriers bound to the defect, and not spread through the cell or along a core. A carrier that only a hybrid's own relaxation would trap is missed.", "search": "At the core the learned potential PET-MAD made 64 relaxations, from unlike sites and from random leaps. At each charge of the main search another learned potential relaxed 44 starts. DFT relaxed 27 structures: the lowest of those and some sites picked for their strain or bonding, and at other charges its own lowest and some with a bond opened. The perfect crystal was searched likewise, with 17 in DFT.", "known_errors": "This kind of calculation missed its small check against measurements. In Si, r²SCAN binds neutral O 44% and neutral B 90% more strongly than measured, and neutral Au 53% more weakly, though measurements average over sites. A weaker check of sites, mostly against images of nitride alloys, passed with 9 of 10: in eight cases in GaN, AlN and diamond (four from one experiment) r²SCAN puts the solute on the observed side of the core, as its size alone would, and in GaN it picks the dislocation that gathers more Al, but not the one that gathers more Mg. Binding energies in other hosts, and the charge levels, are unchecked. In 15 repeats, a cell with 1.8 times the atoms changed r²SCAN's binding by 0.025 eV (3%) on average, and by up to 0.08 eV (20%) for a charged dopant in GaAs. In 5, a longer line changed it by 0.016 eV (1%) on average. In 29 random cases, two searches from different seeds, one twice as wide and neither with exchanges of atoms, gave main values within 0.05 eV in 25. For a vacancy and an interstitial in SiC they differed by 0.6 and 0.7 eV (19 and 66%). In 6 cases the energy at some charge differed by over 0.1 eV, so the other charges and the levels are less sure. On 67 bindings in 14 semiconductors, r²SCAN in VASP differed by 0.024 eV (2%) on average, and at most by 0.18 eV (43%), for Cu in InP. That leaves out five in which VASP ended in another spin state, and those in which it gave no value. In 58 tests of r²SCAN, PBEsol and RPBE on small cells, these settings gave forces within 0.5% of those at 600 eV with the default cores.", "charge": {"at_the_core": 0, "in_the_perfect_crystal": 0}, "binding_energy_eV": {"r²SCAN": 1.96, "HSE06": 2.04, "dielectric-dependent r²SCAN hybrid": 1.98}, "by_charge": {"+3": {"r²SCAN at the core": "5 Al at 2.51–2.93 Å, 1.0 μB, but not stable while the clean core is neutral, so the core itself may hold these carriers", "r²SCAN in the perfect crystal": "not calculated"}, "+2": {"r²SCAN at the core": "5 Al at 2.48–2.84 Å, 0.0 μB, but not stable while the clean core is neutral, so the core itself may hold these carriers", "r²SCAN in the perfect crystal": "4 Al at 2.65–3.07 Å, 2.0 μB, and metastable, as freeing carriers to a band gains 0.12 eV"}, "+1": {"r²SCAN at the core": "5 Al at 2.51–2.91 Å, 1.0 μB, but not stable while the clean core is neutral, so the core itself may hold these carriers", "r²SCAN in the perfect crystal": "4 Al at 2.66 Å, 3.0 μB"}, "0": {"r²SCAN at the core": "5 Al at 2.48–2.85 Å, 0.0 μB", "r²SCAN in the perfect crystal": "4 Al at 2.57–2.58 Å, 2.0 μB", "binding_eV": {"r²SCAN": 1.96, "HSE06": 2.04}}, "−1": {"r²SCAN at the core": "not calculated", "r²SCAN in the perfect crystal": "4 Al at 2.49–2.52 Å, 1.0 μB"}, "−2": {"r²SCAN at the core": "changes the other dislocation's bonds, probably by passing carriers to it", "r²SCAN in the perfect crystal": "4 Al at 2.44–2.45 Å, 0.0 μB"}}, "charge_levels": {"about": "Transitions between the charges that count, in eV above the perfect crystal's valence edge, so with no shallow, hydrogen-like ones. HSE06 has only the charges that r²SCAN makes stable, or nearly so, in or near its gap, at the core or in the crystal. The core's are given only within the window in which the clean core stays neutral, as judged by the clean array's bands and by opening a bond to trap two carriers. Here it's narrowed by a deeper trap, which separate runs found by relaxing a guest's charged form without the guest.", "r²SCAN": {"crystal's_gap": 1.81, "in_the_perfect_crystal": {"+1/0": 0.53, "0/−1": 0.97, "−1/−2": 1.45}, "window": [0.81, 1.29], "at_the_core": "none found", "binding_eV_with_the_Fermi_level_at_the_window's_ends": [1.96, 1.64]}, "HSE06": {"crystal's_gap": 2.09, "in_the_perfect_crystal": {"+2/+1": 0.05, "+1/0": 0.76, "0/−1": 1.15, "−1/−2": 1.6}, "window": [0.97, 1.68], "at_the_core": "none found", "binding_eV_with_the_Fermi_level_at_the_window's_ends": [2.04, 1.44]}}, "by_place": {"about": "r²SCAN's binding at each unlike place that it relaxed, with the charge 0 there and in the perfect crystal.", "columns": ["x from the core's middle (Å)", "y", "the clean site's volume (% over the crystal's)", "nearest atoms", "binding (eV)"], "rows": [[-0.2, -0.3, 2.1, "5 Al at 2.48–2.85 Å, with 0 μB, for 2 in the crystal", 1.96], [-0.1, -0.3, 1.4, "5 Al at 2.48–2.83 Å, with 0 μB, for 2 in the crystal", 1.9], [1.2, -2.9, 4.6, "4 Al + 1 As at 2.55–2.89 Å, with 0 μB, for 2 in the crystal", 1.11], [-2.2, -3.5, 8.1, "4 Al at 2.55–2.79 Å, with 0 μB, for 2 in the crystal", 0.53], [2.8, 3.0, -3.3, "4 Al at 2.44–2.60 Å, with 0 μB, for 2 in the crystal", 0.37], [-10.6, -10.3, 0.1, "4 Al at 2.55–2.60 Å", 0.02, "between the dislocations"]]}, "structures_in_r²SCAN": {"about": "Of the main states. Atoms are given in Å from the guest, with z along the line, and at the core y normal to {111}. The crystal's nearest neighbours are 2.46 Å apart. A Löwdin charge depends on its basis, and suits only a comparison of the two places.", "clean_core": {"period_ang": 8.03, "in_8.03_ang_of_line": {"rings_of_3_4_5_or_7_atoms": {"5": 4, "7": 8}, "atoms_without_their_four_usual_neighbours": {"Al bonded to 1 Al and 3 As": 4}}, "shortest_and_longest_bonds_ang": {"Al–As": [2.4, 2.6], "Al–Al": [2.57, 2.58]}, "least_and_greatest_bond_angle_deg": [92, 136]}, "at_the_core": {"ang_from_the_core's_middle": 0.4, "side": "level with its middle", "clean_site's_Voronoi_volume_percent_over_the_crystal's": 2.1, "clean_site's_neighbours": {"Al": 4}, "nearest_atoms": "5 Al at 2.48–2.85 Å", "ang_off_its_site": 0.76, "host_atoms_that_moved_over_0.3_bonds": 1, "Lowdin_charge_e": -0.31, "moment_added_to_the_cell_muB": 0.0, "atoms": ["Al 0.00 0.00 0.00", "Al 0.05 1.00 2.27", "Al 0.06 -2.46 0.47", "Al -0.57 1.04 -2.28", "Al -2.62 0.90 0.60", "Al 2.66 0.89 0.52", "As -0.02 3.38 -1.62", "As 1.33 -3.30 -1.53", "As 0.84 -0.03 -3.95", "As -2.34 -3.27 0.53", "As -4.00 0.01 -1.30", "As 3.99 -0.02 -1.41", "As -0.05 3.42 2.50", "Al 0.26 -2.41 -3.59", "As 1.34 -3.33 2.44", "Al -1.09 4.19 0.42", "As 0.80 -0.06 4.34"]}, "in_the_perfect_crystal": {"nearest_atoms": "4 Al at 2.57–2.58 Å", "ang_off_its_site": 0.01, "host_atoms_that_moved_over_0.3_bonds": 0, "Lowdin_charge_e": -0.16, "moment_added_to_the_cell_muB": 2.0, "guest's_Hirshfeld_moment_muB": 0.57, "relaxation_volume_from_the_cell's_pressure_ang3": 9.7, "atoms": ["Al 0.00 0.00 0.00", "Al 2.46 0.74 0.00", "Al -1.29 0.91 -2.03", "Al -1.29 0.91 2.03", "Al 0.11 -2.57 0.00", "As 2.31 3.23 0.00", "As -0.02 0.01 -3.98", "As -0.02 0.01 3.98", "As -2.28 -3.26 0.00", "As -1.19 3.35 -2.02", "As -1.19 3.35 2.02", "As 3.54 -0.03 -2.05", "As 1.20 -3.33 -2.05", "As 3.54 -0.03 2.05", "As 1.20 -3.33 2.05", "As -3.56 0.00 -2.02", "As -3.56 0.00 2.03"]}}, "run_times": ["r²SCAN relaxation of the host alone in the dipole's cell, with a search for lower electronic states, in our DFT code (576 atoms): 30 s on one H100.", "a search of a defect's sites and shapes, with the learned potential PET-MAD, 2 runs (576 atoms): 207 to 306 s each on 16 vCPUs (AMD EPYC, Intel Xeon).", "r²SCAN relaxation of the defect in the dipole's cell, with a search for lower electronic states, in our DFT code, 27 runs (576 atoms): 30 to 289 s each on one H100.", "relaxations with a learned potential, and not DFT, 10 runs (576 atoms): 5 to 13 s each on one shared H100.", "r²SCAN relaxation of the host after the guest has left, in the dipole's cell, with a search for lower electronic states, in our DFT code, 4 runs (576 atoms): 40 to 44 s each on one H100.", "HSE06 single point of the defect in the dipole's cell, with a search for lower electronic states, in our DFT code, 4 runs (576 atoms): 49 to 54 s each on one H100.", "HSE06 single point of the host alone in the dipole's cell, with a search for lower electronic states, in our DFT code (576 atoms): 49 s on one H100.", "r²SCAN relaxation of carriers that the clean core traps, in the dipole's cell, with a search for lower electronic states, in our DFT code, 2 runs (576 atoms): 29 to 52 s each on one H100.", "HSE06 single point of carriers that the clean core traps, in the dipole's cell, with a search for lower electronic states, in our DFT code (576 atoms): 49 s on one H100.", "dielectric-dependent r²SCAN hybrid single point of the defect in the dipole's cell, with a search for lower electronic states, in our DFT code (576 atoms): 69 s on one H100.", "dielectric-dependent r²SCAN hybrid single point of the host alone in the dipole's cell, with a search for lower electronic states, in our DFT code (576 atoms): 77 s on one H100.", "r²SCAN relaxation of the host alone in the perfect supercell, with a search for lower electronic states, in our DFT code (576 atoms): 24 s on one H100.", "r²SCAN relaxation of the defect in the perfect supercell, with a search for lower electronic states, in our DFT code, 17 runs (576 atoms): 29 to 312 s each on one H100.", "HSE06 single point of the defect in the perfect supercell, with a search for lower electronic states, in our DFT code, 5 runs (576 atoms): 49 to 63 s each on one H100.", "HSE06 single point of the host alone in the perfect supercell, with a search for lower electronic states, in our DFT code (576 atoms): 50 s on one H100.", "dielectric-dependent r²SCAN hybrid single point of the defect in the perfect supercell, with a search for lower electronic states, in our DFT code (576 atoms): 76 s on one H100.", "dielectric-dependent r²SCAN hybrid single point of the host alone in the perfect supercell, with a search for lower electronic states, in our DFT code (576 atoms): 72 s on one H100."]}